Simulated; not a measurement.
{"formula": "ZnGeAs2", "space_group": "I-42d", "property": "sound speeds, the Debye temperature, and rough estimates of the thermal conductivity", "method": {"name": "Christoffel's equation for sound, starting from the crystal as relaxed in OFR2", "program": "VASP 6.6.1", "run_in": "OFR2", "by_quantity": ["Debye temperature, longitudinal speed of sound, transverse speed of sound: OFR2, from the elastic constants"], "in_general": "The elastic constants, from strained cells in the ground state's own method, give the speeds and the Debye temperature. Cahill's model gives the conductivity of a glass, and Slack's formula a rough one for the crystal, with no scattering calculated and the anharmonicity guessed from Poisson's ratio. In our test on 51 measured crystals, with r²SCAN's elastic constants, Slack's was typically off by a factor of 2.6, either way. The ground state's own program gives the stresses. Our own scripts fit the elastic constants to them, and apply the published formulas."}, "structure": {"cell": {"a": 5.639, "c": 11.145}, "sites": [["Zn", "4a", 0, 0, 0], ["Ge", "4b", 0, 0, 0.5], ["As", "8d", 0.2494, 0.25, 0.125]], "relaxed_in": "OFR2", "starting_structure": "a measured one from the Crystallography Open Database"}, "values": {"longitudinal_sound_speed_of_a_polycrystal_in_km/s": 4.8, "shear_sound_speed_of_a_polycrystal_in_km/s": 2.8, "Debye_mean_of_the_sound_speeds_in_km/s": 3.08, "highest_sound_speed_in_any_direction_in_km/s": 5.11, "lowest_sound_speed_in_any_direction_in_km/s": 2.31, "acoustic_impedance_of_a_polycrystal_in_MRayl": 25.9, "Debye_temperature_from_the_elastic_constants_in_K": 327, "least_lattice_thermal_conductivity_at_300_K_by_Cahill's_model_in_W/(m_K)": 0.68, "lattice_thermal_conductivity_at_300_K_by_Slack's_formula_in_W/(m_K)": 8.9}, "notes_on_the_results": {"notes": ["Sound, from the elastic constants by VASP's OFR2: in a polycrystal 4.80 km/s lengthwise and 2.80 in shear, from a bulk modulus of 67.6 GPa, a shear modulus of 42.3 GPa and a density of 5.40 g/cm³. Its acoustic impedance is 25.9 MRayl.", "The three waves' speeds in km/s are 4.46, 3.20 and 3.17 along a; 4.38, 3.20 and 3.20 along c. Over all directions they range from 2.31 to 5.11.", "Debye temperature: 327 K, from a mean speed of 3.08 km/s, which is over the single crystal's directions and weights the slowest waves most.", "Cahill's model gives 0.68 W/(m K) at 300 K for the conductivity that its lattice would have as a glass, which is roughly the least that it could have.", "Slack's formula gives 8.9 W/(m K) at 300 K, for 8 atoms in the primitive cell and a Grüneisen parameter of 1.46, which is only guessed from Poisson's ratio, 0.24. No scattering of phonons was calculated."]}, "run_times": {"this_calculation": ["The learned potential PET-OMat, finite-difference Hessian to precondition DFT's relaxation, 4 runs (8 atoms): 8 to 10 s each on 4 vCPUs (AMD EPYC), summing to 37 s.", "VASP, OFR2 relaxation in a fixed cell for the elastic constants, 4 runs (8 atoms, 12×12×12 k-mesh, 3 steps): 9.4 to 32 min each on 32 vCPUs, summing to 80 min.", "Together these used 43 vCPU-hours."]}}